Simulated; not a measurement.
{"formula": "C16H15BrN2O", "space_group": "P-1", "property": "electric field gradients and quadrupole couplings", "method": {"name": "r²SCAN+rVV10", "program": "dft", "known_error": "In our tests on 74 crystals, 83 quadrupole couplings of various elements lay typically 10% from the measured ones, and within 25% four times in five, though small ones can be far off."}, "notes": ["The gradients are for atoms at rest. Vzz is the tensor's principal value of largest size. A coupling is the size of eQVzz/h, for the isotope's tabulated quadrupole moment Q (Stone, IAEA, INDC(NDS)-0833, 2021). A site's number counts its element's sites in the structure's order.", "Our tests had no ²H, and no ¹⁴N in a molecule. Where water or a CH₃, NH₃ or NH₄ group turns, a measured coupling is an average, and can be far smaller.", "The remaining notes are on the crystal's structure and ground state.", "In a crystal of molecules, the gap in r²SCAN+rVV10 was typically 35 to 45% narrower than by G₀W₀ in our tests."], "caution": "Some of these results are doubtful; see the notes after them.", "values": {"sites": {"C1": {"Vzz_1e21_V_per_m2": 2.89, "asymmetry": 0.05}, "C2": {"Vzz_1e21_V_per_m2": 3.28, "asymmetry": 0.61}, "C3": {"Vzz_1e21_V_per_m2": -2.69, "asymmetry": 0.22}, "C4": {"Vzz_1e21_V_per_m2": 3.31, "asymmetry": 0.17}, "C5": {"Vzz_1e21_V_per_m2": 2.95, "asymmetry": 0.03}, "C6": {"Vzz_1e21_V_per_m2": 2.62, "asymmetry": 0.23}, "C7": {"Vzz_1e21_V_per_m2": 2.19, "asymmetry": 0.09}, "C8": {"Vzz_1e21_V_per_m2": -1.01, "asymmetry": 1.0}, "C9": {"Vzz_1e21_V_per_m2": 2.56, "asymmetry": 0.21}, "C10": {"Vzz_1e21_V_per_m2": -3.52, "asymmetry": 0.68}, "C11": {"Vzz_1e21_V_per_m2": 3.45, "asymmetry": 0.09}, "C12": {"Vzz_1e21_V_per_m2": 2.93, "asymmetry": 0.89}, "C13": {"Vzz_1e21_V_per_m2": -2.94, "asymmetry": 0.94}, "C14": {"Vzz_1e21_V_per_m2": 0.69, "asymmetry": 0.11}, "C15": {"Vzz_1e21_V_per_m2": 1.76, "asymmetry": 0.47}, "C16": {"Vzz_1e21_V_per_m2": 1.03, "asymmetry": 0.18}, "H1": {"Vzz_1e21_V_per_m2": 2.85, "asymmetry": 0.06, "isotope": "2H", "quadrupole_coupling_size_MHz": 0.197, "highest_NQR_line_MHz": 0.151}, "H2": {"Vzz_1e21_V_per_m2": 2.94, "asymmetry": 0.07, "isotope": "2H", "quadrupole_coupling_size_MHz": 0.203, "highest_NQR_line_MHz": 0.156}, "H3": {"Vzz_1e21_V_per_m2": 2.84, "asymmetry": 0.06, "isotope": "2H", "quadrupole_coupling_size_MHz": 0.196, "highest_NQR_line_MHz": 0.15}, "H4": {"Vzz_1e21_V_per_m2": 2.89, "asymmetry": 0.03, "isotope": "2H", "quadrupole_coupling_size_MHz": 0.2, "highest_NQR_line_MHz": 0.151}, "H5": {"Vzz_1e21_V_per_m2": 2.85, "asymmetry": 0.07, "isotope": "2H", "quadrupole_coupling_size_MHz": 0.197, "highest_NQR_line_MHz": 0.151}, "H6": {"Vzz_1e21_V_per_m2": 2.88, "asymmetry": 0.06, "isotope": "2H", "quadrupole_coupling_size_MHz": 0.199, "highest_NQR_line_MHz": 0.152}, "H7": {"Vzz_1e21_V_per_m2": 2.75, "asymmetry": 0.02, "isotope": "2H", "quadrupole_coupling_size_MHz": 0.19, "highest_NQR_line_MHz": 0.144}, "H8": {"Vzz_1e21_V_per_m2": 2.8, "asymmetry": 0.02, "isotope": "2H", "quadrupole_coupling_size_MHz": 0.194, "highest_NQR_line_MHz": 0.146}, "H9": {"Vzz_1e21_V_per_m2": 2.8, "asymmetry": 0.04, "isotope": "2H", "quadrupole_coupling_size_MHz": 0.193, "highest_NQR_line_MHz": 0.147}, "H10": {"Vzz_1e21_V_per_m2": 2.86, "asymmetry": 0.05, "isotope": "2H", "quadrupole_coupling_size_MHz": 0.198, "highest_NQR_line_MHz": 0.151}, "H11": {"Vzz_1e21_V_per_m2": 2.8, "asymmetry": 0.03, "isotope": "2H", "quadrupole_coupling_size_MHz": 0.193, "highest_NQR_line_MHz": 0.146}, "H12": {"Vzz_1e21_V_per_m2": 2.75, "asymmetry": 0.04, "isotope": "2H", "quadrupole_coupling_size_MHz": 0.19, "highest_NQR_line_MHz": 0.145}, "H13": {"Vzz_1e21_V_per_m2": 2.89, "asymmetry": 0.08, "isotope": "2H", "quadrupole_coupling_size_MHz": 0.2, "highest_NQR_line_MHz": 0.154}, "H14": {"Vzz_1e21_V_per_m2": 3.16, "asymmetry": 0.21, "isotope": "2H", "quadrupole_coupling_size_MHz": 0.218, "highest_NQR_line_MHz": 0.175}, "H15": {"Vzz_1e21_V_per_m2": 2.77, "asymmetry": 0.03, "isotope": "2H", "quadrupole_coupling_size_MHz": 0.192, "highest_NQR_line_MHz": 0.145}, "O": {"Vzz_1e21_V_per_m2": -14.7, "asymmetry": 0.42, "isotope": "17O", "quadrupole_coupling_size_MHz": 9.07, "highest_NQR_line_MHz": 2.64}, "N1": {"Vzz_1e21_V_per_m2": -9.45, "asymmetry": 0.08, "isotope": "14N", "quadrupole_coupling_size_MHz": 4.67, "highest_NQR_line_MHz": 3.6}, "N2": {"Vzz_1e21_V_per_m2": -9.07, "asymmetry": 0.29, "isotope": "14N", "quadrupole_coupling_size_MHz": 4.48, "highest_NQR_line_MHz": 3.68}, "Br": {"Vzz_1e21_V_per_m2": 73.2, "asymmetry": 0.1, "Vzz_axis": "towards a neighbouring C", "isotope": "79Br", "quadrupole_coupling_size_MHz": 546, "highest_NQR_line_MHz": 274}}}, "structure": {"cell": {"a": 6.8, "b": 9.729, "c": 11.408, "alpha": 66.68, "beta": 89.29, "gamma": 87.15}, "sites": [["C", "2i", -0.0104, 0.0478, 0.2992], ["C", "2i", 0.017, 0.2882, 0.4577], ["C", "2i", 0.0284, 0.1039, 0.6714], ["C", "2i", 0.0191, 0.4776, 0.2349], ["C", "2i", 0.0562, 0.8308, 0.2502], ["C", "2i", 0.0941, 0.1345, 0.1919], ["C", "2i", 0.1145, 0.551, 0.1208], ["C", "2i", 0.1231, 0.379, 0.3425], ["C", "2i", 0.1593, 0.9163, 0.142], ["C", "2i", 0.1783, 0.0669, 0.1155], ["C", "2i", 0.3174, 0.5234, 0.114], ["C", "2i", 0.3279, 0.3528, 0.336], ["C", "2i", 0.3444, 0.2143, 0.567], ["C", "2i", 0.373, 0.3393, 0.6138], ["C", "2i", 0.4236, 0.426, 0.2191], ["C", "2i", 0.4492, 0.0692, 0.6553], ["H", "2i", 0.0444, 0.7121, 0.2744], ["H", "2i", 0.0333, 0.6278, 0.0379], ["H", "2i", 0.0762, 0.9022, 0.639], ["H", "2i", 0.1383, 0.5057, 0.7567], ["H", "2i", 0.1127, 0.2519, 0.17], ["H", "2i", 0.2256, 0.8655, 0.081], ["H", "2i", 0.3041, 0.4457, 0.5489], ["H", "2i", 0.3085, 0.3101, 0.7081], ["H", "2i", 0.4047, 0.0387, 0.7542], ["H", "2i", 0.3931, 0.5799, 0.0248], ["H", "2i", 0.4224, 0.978, 0.6257], ["H", "2i", 0.3932, 0.9133, 0.351], ["H", "2i", 0.4195, 0.5962, 0.7869], ["H", "2i", 0.4248, 0.7446, 0.5613], ["H", "2i", 0.5303, 0.3529, 0.6211], ["O", "2i", 0.1652, 0.7111, 0.5385], ["N", "2i", 0.1298, 0.1938, 0.5583], ["N", "2i", 0.4258, 0.2518, 0.4399], ["Br", "2i", 0.3329, 0.1836, 0.9745]], "relaxed_in": "r²SCAN+rVV10", "starting_structure": "a measured one from the Crystallography Open Database"}, "ground_state": {"method": "r²SCAN+rVV10", "program": "dft", "energy_above_hull_meV_per_atom": 202, "magnetic_order": "none"}, "notes_on_the_results": {"notes": ["By Löwdin's projections, Br's p orbital along the axis of Vzz holds 1.21 electrons, and the two across it 1.94 each on average. These counts move charge from anions to cations, so they compare only between sites with like neighbours, and to about 0.03 electron. In our tests such counts followed large changes of a gradient, but not always those of about 10%.", "Where the asymmetry is near 1, Vzz's sign and axis say little."]}, "run_times": {"this_property": ["r²SCAN+rVV10 single point with electric field gradients (70 atoms, 60 k-points): 38 s on 16 vCPUs (Intel Xeon).", "r²SCAN+rVV10 single point (70 atoms, 60 k-points): 68 s on 16 vCPUs (Intel Xeon).", "Together these used 28 vCPU-minutes."]}}